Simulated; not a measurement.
{"formula": "TaRu3Al2", "space_group": "P4/mmm", "property": "Mössbauer parameters", "of": {"nucleus": "99Ru"}, "method": {"name": "r²SCAN", "program": "dft", "known_error": "In our tests its isomer shifts missed 11 measured ones by 0.06 mm/s on average, of a range of 1.9."}, "notes": ["The parameters are for atoms at rest. Velocities are for the γ ray of 89.4 keV. The coupling is eQVzz, for the excited level's tabulated quadrupole moment Q of +231 mb (Stone, IAEA, INDC(NDS)-0833, 2021). A site's number counts its element's sites in the structure's order.", "The isomer shift is against Ru metal, from the density at the nucleus by a straight line that is fitted to the measured shifts of 11 sites. Four of those are complex ions, which we calculated in salts of our own choice. We haven't compared this nucleus's calculated couplings with measured ones.", "Spin–orbit coupling is left out, which can move the gradients at and beside Ta. In our tests it moved some heavy elements' by next to nothing, and Bi's in Bi₂Se₃ by over half."], "structure": {"cell": {"a": 3.072, "c": 9.01}, "sites": [["Ta", "1a", 0, 0, 0], ["Ru", "1d", 0.5, 0.5, 0.5], ["Ru", "2h", 0.5, 0.5, 0.1707], ["Al", "2g", 0, 0, 0.3439]], "relaxed_in": "r²SCAN", "starting_structure": "a calculated one from the Alexandria database"}, "values": {"sites": {"Ru1": {"isomer_shift_mm_per_s": -0.45, "quadrupole_coupling_mm_per_s": -0.22, "Vzz_1e21_V_per_m2": -2.8, "asymmetry": 0, "Vzz_axis": "along c"}, "Ru2": {"isomer_shift_mm_per_s": -0.2, "quadrupole_coupling_mm_per_s": -0.32, "Vzz_1e21_V_per_m2": -4.09, "asymmetry": 0, "Vzz_axis": "along c (towards a neighbouring Ru)"}}, "mean_isomer_shift_mm_per_s": -0.29}, "ground_state": {"method": "r²SCAN", "program": "dft", "energy_above_hull_meV_per_atom": 52, "magnetic_order": "none"}, "notes_on_the_results": {"notes": ["By Löwdin's projections, Ru1's d orbitals hold 7.65 electrons, and dxy + dx²−y² − (dxz + dyz)/2 − dz² is −0.01, with z along the axis of Vzz; Ru2's d orbitals hold 7.45 electrons, and dxy + dx²−y² − (dxz + dyz)/2 − dz² is −0.05, with z along the axis of Vzz. These counts move charge from anions to cations, so they compare only between sites with like neighbours, and to about 0.03 electron. A positive imbalance makes Vzz more positive, but uneven p orbitals, which aren't counted, often outweigh it."]}, "run_times": {"this_property": ["r²SCAN single point with electric field gradients (6 atoms, 4,704 k-points): 10 s on 16 vCPUs (AMD EPYC).", "r²SCAN single point with electric field gradients (6 atoms, 2,250 k-points): 15 s on 4 vCPUs (AMD EPYC).", "r²SCAN single point (6 atoms, 1,014 k-points): 12 s on 4 vCPUs (AMD EPYC).", "Together these used 4.5 vCPU-minutes."]}}